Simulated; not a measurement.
{"series": "Loss of CO from Rh(CO)2Z as a neutral molecule, in the gas", "what_changes": "the ligand Z, which stays", "about": "These values are gathered from the members' own records, and the series may have further members that aren't given here. A pair of members is compared in the methods that have both. The methods disagree on it if two put it in opposite orders, each by more than any stated margin, and it's otherwise too close to tell if one is within that margin. Signs are counted likewise. A percentage is null where the mean size is within the margin. Agreement between methods doesn't show that they're right.", "quantities": [{"quantity": "the reaction's enthalpy at 298 K, in kJ/mol", "methods_and_checks": ["Single points, in Gaussian bases, on PBE0-D3(BJ) structures, with shared vibrational and spin–orbit terms. CCSD(T) is in a triple-zeta basis, with MP2's correction to quadruple zeta. A member may never have been made. The check that follows covers only the members that are marked as within it. On 25 measured binding enthalpies of neutral ligands (mostly CO on transition metals, and amines and ethers on group 13), ωB97M-V is off by a mean of 13 kJ/mol (12%), and misses the marks that were set beforehand."], "members": [{"member": "RhCp(CO)2 (Z = Cp)", "note": "The DFT code warned of RhCp(CO) in r²SCAN-D4 (changed spin), so that method's value is less sure. In ωB97M-V the triplet of RhCp(CO) is only 9 kJ/mol higher, which is too little to be sure of its spin.", "ωB97M-V": 209.9, "PBE0-D3(BJ)": 239.1, "r²SCAN-D4": 252.9, "ωB97M(2)": 235.4, "CCSD(T)": 226.8}, {"member": "Rh(MeCp)(CO)2 (Z = MeCp, methylcyclopentadienyl)", "note": "The DFT code warned of Rh(MeCp)(CO) in r²SCAN-D4 (changed spin), so that method's value is less sure. In ωB97M-V the triplet of Rh(MeCp)(CO) is only 12 kJ/mol higher, which is too little to be sure of its spin.", "ωB97M-V": 207.0, "PBE0-D3(BJ)": 236.0, "r²SCAN-D4": 248.7, "ωB97M(2)": 231.1, "CCSD(T)": 222.3}, {"member": "Rh(EtCp)(CO)2 (Z = EtCp, ethylcyclopentadienyl)", "note": "The DFT code warned of Rh(EtCp)(CO) in r²SCAN-D4 (changed spin), so that method's value is less sure. In ωB97M-V the triplet of Rh(EtCp)(CO) is only 13 kJ/mol higher, which is too little to be sure of its spin.", "ωB97M-V": 207.2, "PBE0-D3(BJ)": 236.2, "r²SCAN-D4": 248.9, "ωB97M(2)": 231.2, "CCSD(T)": 222.5}, {"member": "Rh(C5Me5)(CO)2 (Z = C5Me5, pentamethylcyclopentadienyl)", "note": "The DFT code warned of Rh(C5Me5)(CO) in r²SCAN-D4 (changed spin), so that method's value is less sure. In ωB97M-V the triplet of Rh(C5Me5)(CO) is only 10 kJ/mol higher, which is too little to be sure of its spin.", "ωB97M-V": 208.3, "PBE0-D3(BJ)": 236.2, "r²SCAN-D4": 247.2, "ωB97M(2)": 231.4, "CCSD(T)": 221.9}, {"member": "Rh(allyl)(CO)2 (Z = allyl, allyl)", "ωB97M-V": 176.1, "PBE0-D3(BJ)": 199.1, "r²SCAN-D4": 212.9, "ωB97M(2)": 194.1, "CCSD(T)": 184.4}, {"member": "RhCl(CO)2 (Z = Cl)", "note": "ωB97M-V's reaction energy is 29 kJ/mol below CCSD(T)'s 204 (both electronic), so the main value is unsure. RhCl(CO) has a degenerate ground state, whose spin–orbit lowering (about 14 kJ/mol to first order) is treated only roughly, and may be missed in part or wholly. Every method shares that error.", "ωB97M-V": 166.5, "PBE0-D3(BJ)": 196.3, "r²SCAN-D4": 223.0, "ωB97M(2)": 206.8, "CCSD(T)": 195.4}, {"member": "Rh(hfac)(CO)2 (Z = hfac, hexafluoroacetylacetonato)", "ωB97M-V": 200.3, "PBE0-D3(BJ)": 227.3, "r²SCAN-D4": 242.6, "ωB97M(2)": 225.4, "CCSD(T)": 220.6}, {"member": "Rh(thd)(CO)2 (Z = thd, 2,2,6,6-tetramethyl-3,5-heptanedionato)", "ωB97M-V": 199.5, "PBE0-D3(BJ)": 226.5, "r²SCAN-D4": 241.3, "ωB97M(2)": 224.2, "CCSD(T)": 218.7}, {"member": "Rh(Me-amd)(CO)2 (Z = Me-amd, N,N'-dimethylacetamidinato)", "ωB97M-V": 198.1, "PBE0-D3(BJ)": 225.5, "r²SCAN-D4": 243.0, "ωB97M(2)": 221.9, "CCSD(T)": 214.1}, {"member": "Rh(iPr-amd)(CO)2 (Z = iPr-amd, N,N'-diisopropylacetamidinato)", "ωB97M-V": 200.5, "PBE0-D3(BJ)": 228.6, "r²SCAN-D4": 245.7, "ωB97M(2)": 224.7, "CCSD(T)": 216.6}], "agreement": {"margin": 4.0, "all methods": {"on_each_member's_sign": {"agree": 10, "disagree": 0}, "on_each_pair's_order": {"agree": 23, "disagree": 1, "too_close_to_tell": 21}}, "PBE0-D3(BJ) against ωB97M-V": {"on_each_member's_sign": {"agree": 10, "disagree": 0}, "on_each_pair's_order": {"agree": 32, "disagree": 0, "too_close_to_tell": 13}, "mean_difference": 27.7, "mean_absolute_difference_as_percent_of_the_mean_size": 14.1, "mean_absolute_difference_in_changes_between_members_as_percent_of_their_mean_size": 13.4}, "r²SCAN-D4 against ωB97M-V": {"on_each_member's_sign": {"agree": 10, "disagree": 0}, "on_each_pair's_order": {"agree": 29, "disagree": 1, "too_close_to_tell": 15}, "mean_difference": 43.3, "mean_absolute_difference_as_percent_of_the_mean_size": 21.9, "mean_absolute_difference_in_changes_between_members_as_percent_of_their_mean_size": 35.3}, "ωB97M(2) against ωB97M-V": {"on_each_member's_sign": {"agree": 10, "disagree": 0}, "on_each_pair's_order": {"agree": 32, "disagree": 1, "too_close_to_tell": 12}, "mean_difference": 25.3, "mean_absolute_difference_as_percent_of_the_mean_size": 12.8, "mean_absolute_difference_in_changes_between_members_as_percent_of_their_mean_size": 33.1}, "CCSD(T) against ωB97M-V": {"on_each_member's_sign": {"agree": 10, "disagree": 0}, "on_each_pair's_order": {"agree": 26, "disagree": 1, "too_close_to_tell": 18}, "mean_difference": 17.0, "mean_absolute_difference_as_percent_of_the_mean_size": 8.6, "mean_absolute_difference_in_changes_between_members_as_percent_of_their_mean_size": 37.5}}}, {"quantity": "the length of the bond that breaks, in Å", "methods_and_checks": ["Relaxed in PBE0-D3(BJ), in the DFT code. On 33 measured gas-phase bond lengths, PBE0-D3(BJ) is off by a mean of 0.009 Å (0.5%), and passes the marks that were set beforehand."], "members": [{"member": "RhCp(CO)2 (Z = Cp)", "PBE0-D3(BJ)": 1.846}, {"member": "Rh(MeCp)(CO)2 (Z = MeCp, methylcyclopentadienyl)", "PBE0-D3(BJ)": 1.849}, {"member": "Rh(EtCp)(CO)2 (Z = EtCp, ethylcyclopentadienyl)", "PBE0-D3(BJ)": 1.848}, {"member": "Rh(C5Me5)(CO)2 (Z = C5Me5, pentamethylcyclopentadienyl)", "PBE0-D3(BJ)": 1.849}, {"member": "Rh(allyl)(CO)2 (Z = allyl, allyl)", "PBE0-D3(BJ)": 1.874}, {"member": "RhCl(CO)2 (Z = Cl)", "PBE0-D3(BJ)": 1.854}, {"member": "Rh(hfac)(CO)2 (Z = hfac, hexafluoroacetylacetonato)", "PBE0-D3(BJ)": 1.841}, {"member": "Rh(thd)(CO)2 (Z = thd, 2,2,6,6-tetramethyl-3,5-heptanedionato)", "PBE0-D3(BJ)": 1.838}, {"member": "Rh(Me-amd)(CO)2 (Z = Me-amd, N,N'-dimethylacetamidinato)", "PBE0-D3(BJ)": 1.846}, {"member": "Rh(iPr-amd)(CO)2 (Z = iPr-amd, N,N'-diisopropylacetamidinato)", "PBE0-D3(BJ)": 1.845}]}]}